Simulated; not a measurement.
{"formula": "CsTl2AlF6", "space_group": "R-3m", "property": "orbital make-up of the electronic states", "method": {"name": "r²SCAN, with Löwdin's projections of the states", "program": "our DFT code", "known_error": "In our tests on 61 crystals, our DFT code and VASP agreed within 0.05 eV on a centre and 1 point on a share nine times in ten, but another choice of orbitals often changes a share by 10 to 60% of itself, and typically moves a centre by 0.1 eV, or by 0.3 for an early metal's d and 0.7 for a metal's p."}, "notes": ["Our DFT code projects the states on free atoms' orbitals, made orthogonal by Löwdin's method, and our own script averages over energy, so counts and shares are approximate.", "A shell's centre is the mean energy of the middle 80% of its filled states, over all its element's atoms, and its marks are the means around their 10% and 90% points. Its count includes its share of the bonds, so a formally empty shell has one too.", "What a shell has below the lowest energy that is counted, as in the 2s bands of N, O and F, is left out, so its count can be short.", "Energies are from the valence-band top, and states are counted down to −12 eV, or −17 for Cs 5p and Tl 6s. A shell may have gaps between its marks, so its centre is a mean and needn't be a level. Weight in a distant band can pull a mark far out, and the centre too.", "The shares of the highest filled and the lowest empty state are means over any states that are degenerate with them. Those within 0.3 eV can differ, since a flatter band nearby can outweigh that state.", "The rest of the states lies in shells that aren't named, such as most elements' outer s, or in no orbital, as between the atoms. Most metals' empty p shells aren't projected on, so their neighbours' counts and shares take in part of that weight.", "The empty d shell of Cs isn't projected on, so the other atoms' shares take in part of that weight.", "These states are calculated without spin–orbit coupling, which would split Cs 5p and Tl 6p.", "The remaining notes are on the crystal's structure and ground state.", "Without spin–orbit coupling, the gap in r²SCAN of a halide of Tl or Pb is typically about 10% too narrow.", "With spin–orbit coupling a gap in r²SCAN is usually too narrow, so it needn't be nearer the real one than the gap without."], "values": {"filled_shells": {"Cs 5p": {"electrons_per_atom": 5.9, "centre_eV": -5.76, "lower_mark_eV": -6.0, "upper_mark_eV": -4.1}, "Tl 6s": {"electrons_per_atom": 1.8, "centre_eV": -1.79, "lower_mark_eV": -4.2, "upper_mark_eV": -0.1}, "Tl 6p": {"electrons_per_atom": 0.5, "centre_eV": -2.59, "lower_mark_eV": -5.1, "upper_mark_eV": -0.4}, "Al 3p": {"electrons_per_atom": 0.5, "centre_eV": -3.78, "lower_mark_eV": -4.2, "upper_mark_eV": -3.2}, "F 2p": {"electrons_per_atom": 5.7, "centre_eV": -2.41, "lower_mark_eV": -4.2, "upper_mark_eV": -1.1}}, "shares_within_0.3_eV_of_the_valence_band_top_percent": {"Tl 6s": 50, "F 2p": 44, "Tl 6p": 4, "the rest": 1}, "shares_within_0.3_eV_of_the_conduction_band_bottom_percent": {"Tl 6p": 64, "F 2p": 5, "Tl 6s": 3, "Al 3p": 1, "the rest": 27}, "shares_of_the_highest_filled_state_percent": {"F 2p": 50, "Tl 6s": 45, "Tl 6p": 3, "Al 3p": 1, "the rest": 1}, "shares_of_the_lowest_empty_state_percent": {"Tl 6p": 70, "F 2p": 3, "the rest": 27}}, "structure": {"cell": {"a": 5.908, "c": 19.863}, "sites": [["Cs", "3a", 0, 0, 0], ["Tl", "6c", 0, 0, 0.2128], ["Al", "3b", 0, 0, 0.5], ["F", "18h", 0.1471, 0.8529, 0.5516]], "relaxed_in": "r²SCAN", "starting_structure": "a calculated one from the Open Quantum Materials Database"}, "ground_state": {"method": "r²SCAN", "program": "our DFT code", "energy_above_hull_meV_per_atom": 12, "magnetic_order": "none"}, "notes_on_the_results": {"notes": ["The highest energy at which Cs 5p holds most of the states is −5.74 eV, and the next band begins 0.55 eV above that."]}, "run_times": {"this_property": ["Our DFT code, r²SCAN single point with density of states (10 atoms, 5×5×5 k-mesh, 11×11×11 k-mesh for the density of states): 9 s on 16 vCPUs (Intel Xeon)."]}}